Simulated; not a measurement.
{"formula": "NbB", "space_group": "Cmcm", "property": "phonon-limited electrical resistivity", "method": {"name": "Harmonic phonons and their coupling to the electrons by linear response in r²SCAN, without spin–orbit coupling, and then the Boltzmann equation, whose result our own script scales to the converged plasma energy", "program": "dft", "known_error": "In our tests it gave 0.35 to 1.6 times the measured resistivities of 37 compounds, and typically 0.85 times."}, "notes": ["The mesh of phonons stands for a supercell 13 Å wide. The electrons' smearing of 0.4 eV, with which the phonons were calculated, can hide a weak charge-density wave.", "The resistivity that is given without an axis is the inverse of the conductivity's mean over directions, the mean free path is a mean too, and the plasma energy a root mean square.", "In our tests on 20 superconductors, λ in r²SCAN was typically 1.5 times the value inferred from experiment."], "structure": {"cell": {"a": 3.299, "b": 8.744, "c": 3.166}, "sites": [["Nb", "4c", 0, 0.1453, 0.25], ["B", "4c", 0, 0.4417, 0.25]], "relaxed_in": "r²SCAN", "starting_structure": "a measured one from the Crystallography Open Database"}, "values": {"resistivity_300K_microohm_cm": 9.7, "resistivity_by_axis_300K_microohm_cm": {"a": 13, "b": 8.9, "c": 8.4}, "resistivity_rise_300K_percent_per_K": 0.46, "resistivity_77K_microohm_cm": 0.62, "resistivity_of_8nm_wire_along_best_of_three_axes_300K_microohm_cm": 24, "current_weighted_mean_free_path_300K_nm": 16, "drude_lifetime_300K_fs": 21, "electronic_thermal_conductivity_by_wiedemann_franz_300K_W_per_m_K": 76, "plasma_energy_eV": 4.9, "plasma_energy_by_axis_eV": {"a": 4.2, "b": 5.2, "c": 5.3}, "root_mean_square_fermi_speed_1e6_m_per_s": 0.68, "states_of_both_spins_at_fermi_level_per_eV_per_atom": 0.23, "electron_phonon_coupling_lambda": 0.25, "transport_electron_phonon_coupling": 0.25, "phonon_energy_below_which_half_of_the_transport_coupling_lies_meV": 30, "phonon_energy_below_which_half_of_the_resistivity_at_77K_lies_meV": 27}, "measured": ["Measured: resistivity 64.5 μΩ cm (293 K, compiled value from a 1956 measurement).", "Measured: resistivity 64.5 μΩ cm (CrB type, ceramic, hot-pressed).", "Measured: resistivity 64.5 μΩ cm (rhombic).", "Measured: resistivity 64.5 μΩ cm (CrB type, 298 K)."], "ground_state": {"method": "r²SCAN", "program": "dft", "energy_above_hull_meV_per_atom": 0, "magnetic_order": "none"}, "notes_on_the_results": {"notes": ["In μΩ cm, the resistivity is 1207 times the transport coupling, λ_tr, over the square of the plasma energy in eV, times 0.81 for how fully 300 K excites the phonons, and times 0.96 for the rest: the current favours the states that scatter least, and the bands change within kT of the Fermi level. The rise with temperature and the value at 77 K are by Ziman's formula, which at 77 K lay 10 to 80% above the full Boltzmann equation in our tests.", "The wire is a square one along b, the best of three directions at right angles, whose walls scatter every electron diffusely. Wires in other directions may differ: in our two tests on cubic metals, they gave up to 7% more in NiAl, and about twice as much in ReO₃.", "The mean free path isn't scaled to the converged plasma energy, and its convergence with the mesh for the Fermi surface wasn't checked. With an eighth of the points on the mesh for the Fermi surface, the resistivity comes out 5% lower, and changes by up to 6% along single directions, and the wire's differs by 7%. That is usually mostly the coarser mesh's own error, and no error bar. The full mesh's density of states is within 3% of the converged one. The phonons' own mesh wasn't refined. The phonons were calculated directly at only some of the wavevectors that would double the primitive cell, so an instability there could be missed. They are only interpolated at q = (0, 0, 0.5), q = (0, 1, 0.5) and q = (0.5, 0.5, 0) in the reciprocal axes of the cell that is given."]}, "run_times": {"this_property": ["r²SCAN single point (4 atoms, 200 k-points): 4 s on 4 vCPUs (AMD EPYC).", "r²SCAN relaxation (4 atoms, 864 k-points, 4 steps): 6 s on 4 vCPUs (AMD EPYC).", "r²SCAN relaxation (4 atoms, 4,400 k-points, 5 steps): 10 s on 16 vCPUs (AMD EPYC).", "r²SCAN DFPT electron–phonon coupling with its ground state, Boltzmann resistivity and Eliashberg equations (4 atoms, 972 k-points, 36-point q-mesh, 18,432-point fine k- and q-mesh): 14 min on 60 vCPUs (Intel Xeon).", "Together these used 14 vCPU-hours."]}}